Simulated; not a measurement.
{"material": "amorphous SiO₂/largely crystalline HfO₂ with an oxide layer of 50% Ge and 50% Sr, at 3.6×10¹⁴ cations/cm²", "family": "thinner and thicker dipole layers between amorphous silica and largely crystalline hafnia", "design": {"dopant": "Sr", "codopant": "Ge", "share": 50, "cations": 4}, "added_cations_1e14_per_cm2": {"Ge": 1.81, "Sr": 1.81}, "method": "Learned potentials made this structure. NEP89 quenched the two films, and PET-MAD relaxed them, and then, with every mass set to 25 u, melted the middle of the stack at 5000 K, held it at 3200 K for 4.5 ps, cooled it to 1400 K in 9 ps and then to 100 K, and relaxed it. r²SCAN at 500 eV (PAW, Γ point, dipole correction) then relaxed it for up to 12 steps, towards 0.12 eV/Å. Atoms tagged 0 stayed where the potentials put them, and those tagged 2 moved as one body. The undoped stacks' and crystalline oxides' values were calculated beforehand in the DFT code, with the same PAW files. A threshold shift is the vacuum step of a blank, which is the same stack with a layer of HfO₂, less this stack's. The blank's layer has as many cations as this one. What HSE06 adds to the blank is taken from a blank with eight. No cell was tested for whether bonds still join the silica to the hafnia.", "check_against_measurements": "At this dose the method failed its check. With La, Al and Y, mean shifts from the blank were 0.165 V off, where predicting no shift gives 0.166, though the three came out in the measured order. From the stack with no layer, which wasn't the check's zero, they were 0.05 V off. The measured values were interpolated or scaled from other doses, and the other elements and quantities are unchecked at this one. No measured shift was compared for Ge. Measured with Sr alone, in other stacks: the most negative of five caps of unknown dose (Kirsch et al., Applied Physics Letters, 2008), whose shifts were 0.25 to 0.6 V in size (Sivasubramani et al., VLSI Symposium 2007).", "limits": "There is no silicon channel, gate metal or fixed charge, and the layer was put at the interface by hand. The potentials have no explicit long-range electrostatics. PET-MAD's energies favour large dipoles more than r²SCAN's do, so it probably exaggerates differences between layers. The slab's free faces can set its gap. The melt's height is fixed by an assumed volume for each oxide, which the added thickness mostly repeats.", "note": "This is one small glass. Its step scatters from glass to glass by 0.6 to 1.2 V, depending on the layer, so only the mean of many is a prediction. A state's shares are as the DFT code divides it among the atoms, and another division would give other shares.", "zero_of_the_shifts": "The blank only adds HfO₂ to HfO₂, which should shift nothing, yet its vacuum step lies 0.21 ± 0.05 V from that of the stack with no layer, for an unknown cause. So the zero of these shifts is unsure by about that much, and those from the blank were mostly more negative than the measured ones.", "threshold_shift_of_all_cells_V": {"mean": -0.44, "standard_error": 0.072, "cells": 128, "mean_from_the_stack_with_no_layer": -0.226}, "r2SCAN": {"vacuum_step_hafnia_less_silica_eV": -1.248, "slab_gap_eV": 4.229, "highest_filled_state_shares": {"O": 0.94, "Si": 0.0, "Hf": 0.0, "Ge": 0.04, "Sr": 0.01}, "lowest_empty_state_shares": {"O": 0.55, "Si": 0.02, "Hf": 0.23, "Ge": 0.18, "Sr": 0.02}, "threshold_shift_V": -0.262, "largest_force_left_eV_per_angstrom": 0.16, "dopants": {"Ge": {"effective_coordination_number": 3.9, "oxygen_bond_angstrom": 1.747, "share_of_its_oxygens_on_Si": 0.43, "share_of_its_oxygens_on_Hf": 0.43}, "Sr": {"effective_coordination_number": 4.56, "oxygen_bond_angstrom": 2.512, "share_of_its_oxygens_on_Si": 0.18, "share_of_its_oxygens_on_Hf": 0.82}}, "Si_O_Si_bridges": 45, "oxygens_on_one_Si": 6, "O_O_bonds": 0}, "structure_from_the_learned_potentials": {"cell_angstrom": [10.5, 10.5, 28.0], "elements": "O O O O O O Si O Si Si Si O O O O O Si Si Si O O O O O O Si Si Si O O O Si O O O O Si O O O O Si O O O O Si Si O O Si Si O O Si O O O O O Si Si Si Si O O O Si O O O Si O O Hf O O Hf O Hf O O O Hf O Hf O O O O Hf O Hf Hf Hf Hf O O O O O O Hf O O O Hf O Hf O O O O Hf O O Hf Hf O O O Hf O O Hf O Hf O O O Hf Hf O O O Hf Hf O O O O Hf O O Ge O O Sr Sr O O O O Ge", "tags": "1011100110110100010100100110001000010111100100001000111100111110010101012111221222212211122121112112112221111211222212122112211221112212211122211111111111", "positions_angstrom": [[7.758, 2.476, 9.937], [5.072, 6.774, 6.48], [5.249, 6.661, 10.091], [7.628, 4.386, 11.499], [0.373, 8.055, 11.95], [7.881, 7.636, 6.143], [1.552, 8.604, 6.485], [6.702, 8.553, 11.012], [4.62, 5.271, 9.568], [4.148, 9.952, 6.318], [7.465, 9.954, 11.282], [3.592, 4.743, 10.679], [2.979, 3.093, 6.387], [3.795, 0.97, 12.708], [3.766, 5.393, 8.21], [9.77, 1.144, 8.575], [4.413, 2.364, 6.619], [5.305, 4.754, 14.439], [8.202, 1.289, 8.978], [5.896, 4.27, 9.425], [1.189, 4.68, 7.969], [5.832, 3.13, 6.311], [2.708, 9.216, 11.638], [2.469, 7.542, 7.35], [9.342, 5.638, 5.422], [0.764, 6.517, 11.612], [2.749, 10.254, 12.889], [9.357, 4.074, 5.868], [6.7, 7.83, 8.334], [0.802, 9.751, 7.349], [1.045, 6.498, 9.994], [0.252, 5.694, 8.83], [4.373, 0.968, 5.77], [9.897, 6.681, 7.83], [2.63, 5.498, 5.887], [8.008, 6.566, 10.206], [3.447, 0.871, 8.772], [6.228, 0.339, 11.888], [0.654, 9.914, 9.992], [5.484, 2.699, 11.425], [9.904, 5.707, 12.001], [7.42, 2.819, 6.591], [1.883, 1.278, 8.589], [2.761, 3.573, 12.827], [0.444, 3.66, 5.78], [4.423, 2.023, 8.207], [1.805, 4.212, 6.512], [0.62, 0.262, 8.588], [6.452, 3.614, 14.306], [3.784, 10.035, 7.91], [9.432, 7.019, 6.289], [6.34, 7.835, 6.757], [3.145, 9.692, 14.373], [9.706, 4.737, 9.655], [6.672, 7.412, 9.895], [2.122, 6.09, 12.373], [8.34, 2.939, 5.182], [7.462, 1.465, 7.524], [4.69, 5.386, 13.048], [4.025, 0.707, 10.265], [4.915, 1.184, 11.53], [8.792, 5.324, 10.863], [3.312, 4.973, 12.241], [3.541, 6.37, 6.935], [8.438, 3.956, 7.266], [7.799, 10.441, 9.752], [2.795, 9.296, 5.613], [6.661, 3.443, 10.592], [5.598, 9.187, 6.193], [1.052, 10.48, 12.743], [0.24, 7.899, 5.746], [1.068, 9.388, 11.429], [7.662, 3.115, 20.799], [1.19, 8.72, 18.131], [2.252, 6.791, 18.556], [8.39, 6.837, 16.957], [7.661, 10.116, 20.8], [3.823, 1.362, 21.297], [1.038, 4.404, 14.942], [1.157, 6.611, 22.392], [7.705, 1.364, 22.757], [10.189, 6.613, 20.998], [10.188, 3.112, 21.0], [4.985, 1.438, 17.71], [2.452, 4.861, 22.768], [1.158, 3.111, 22.392], [0.487, 3.322, 17.711], [3.592, 1.309, 19.24], [8.856, 1.547, 19.105], [7.705, 4.863, 22.755], [6.412, 3.11, 22.386], [3.542, 8.36, 19.196], [9.075, 4.862, 21.284], [7.524, 3.137, 18.68], [2.095, 2.944, 18.72], [7.536, 10.109, 18.635], [0.011, 1.361, 22.812], [8.63, 4.814, 19.1], [8.766, 9.935, 12.214], [5.265, 1.36, 22.818], [6.018, 3.102, 17.173], [5.673, 5.805, 15.618], [1.158, 10.11, 22.392], [0.011, 4.862, 22.814], [2.411, 6.615, 20.811], [8.424, 2.703, 16.752], [6.927, 1.992, 15.418], [10.399, 1.012, 15.407], [10.061, 1.479, 17.278], [10.188, 10.111, 21.001], [3.563, 10.391, 16.966], [3.494, 2.943, 17.337], [4.936, 10.111, 21.005], [6.412, 6.61, 22.386], [2.452, 1.364, 22.769], [5.264, 8.36, 22.817], [4.53, 4.803, 17.252], [9.075, 1.362, 21.285], [2.236, 1.784, 14.924], [2.41, 3.116, 20.809], [7.662, 6.615, 20.799], [7.477, 6.663, 18.701], [3.553, 6.575, 17.092], [2.453, 8.364, 22.766], [3.824, 8.361, 21.295], [8.897, 8.284, 19.168], [9.919, 8.161, 17.189], [5.265, 4.861, 22.817], [7.704, 8.363, 22.754], [4.971, 1.404, 15.374], [2.474, 10.038, 18.738], [9.613, 10.237, 14.131], [0.01, 8.36, 22.814], [4.936, 3.111, 21.005], [6.032, 5.239, 18.511], [6.412, 10.11, 22.387], [9.076, 8.361, 21.284], [0.574, 6.43, 17.582], [6.327, 1.408, 19.171], [6.42, 8.402, 18.411], [4.936, 6.61, 21.003], [3.823, 4.861, 21.296], [2.41, 10.117, 20.81], [3.128, 4.861, 19.013], [3.437, 0.647, 15.351], [7.893, 0.659, 14.451], [3.949, 4.13, 15.194], [9.764, 4.865, 16.286], [5.216, 8.207, 16.348], [1.164, 1.051, 18.484], [9.924, 8.65, 15.225], [9.144, 10.105, 17.407], [6.497, 0.244, 16.95], [2.372, 3.502, 14.545]]}, "structure_after_r2SCAN": {"cell_angstrom": [10.5, 10.5, 28.0], "elements": "O O O O O O Si O Si Si Si O O O O O Si Si Si O O O O O O Si Si Si O O O Si O O O O Si O O O O Si O O O O Si Si O O Si Si O O Si O O O O O Si Si Si Si O O O Si O O O Si O O Hf O O Hf O Hf O O O Hf O Hf O O O O Hf O Hf Hf Hf Hf O O O O O O Hf O O O Hf O Hf O O O O Hf O O Hf Hf O O O Hf O O Hf O Hf O O O Hf Hf O O O Hf Hf O O O O Hf O O Ge O O Sr Sr O O O O Ge", "tags": "1011100110110100010100100110001000010111100100001000111100111110010101012111221222212211122121112112112221111211222212122112211221112212211122211111111111", "positions_angstrom": [[7.668, 2.5, 9.864], [5.072, 6.774, 6.48], [5.157, 6.723, 10.096], [7.631, 4.292, 11.54], [0.156, 8.263, 11.902], [7.881, 7.636, 6.143], [1.552, 8.604, 6.485], [6.919, 8.417, 11.011], [4.492, 5.313, 9.659], [4.148, 9.952, 6.318], [7.37, 9.93, 11.315], [3.413, 4.868, 10.774], [2.979, 3.093, 6.387], [3.747, 1.034, 12.812], [3.766, 5.393, 8.21], [9.77, 1.144, 8.575], [4.413, 2.364, 6.619], [4.453, 4.935, 14.758], [8.202, 1.289, 8.978], [5.729, 4.265, 9.582], [1.189, 4.68, 7.969], [5.832, 3.13, 6.311], [2.626, 9.218, 11.842], [2.469, 7.542, 7.35], [9.342, 5.638, 5.422], [0.537, 6.729, 11.568], [2.574, 10.433, 12.943], [9.357, 4.074, 5.868], [6.7, 7.83, 8.334], [0.802, 9.751, 7.349], [0.934, 6.61, 9.978], [0.252, 5.694, 8.83], [4.373, 0.968, 5.77], [9.897, 6.681, 7.83], [2.63, 5.498, 5.887], [7.846, 6.311, 10.01], [3.447, 0.871, 8.772], [5.98, 0.117, 11.766], [0.685, 9.881, 9.94], [5.496, 2.612, 11.526], [9.705, 5.884, 11.937], [7.42, 2.819, 6.591], [1.883, 1.278, 8.589], [2.165, 3.778, 12.837], [0.444, 3.66, 5.78], [4.423, 2.023, 8.207], [1.805, 4.212, 6.512], [0.62, 0.262, 8.588], [5.597, 3.795, 14.725], [3.784, 10.035, 7.91], [9.432, 7.019, 6.289], [6.34, 7.835, 6.757], [2.594, 9.971, 14.523], [9.755, 4.692, 9.676], [6.64, 7.342, 9.867], [1.849, 6.317, 12.394], [8.34, 2.939, 5.182], [7.462, 1.465, 7.524], [4.18, 5.498, 13.254], [3.874, 0.758, 10.307], [4.797, 1.155, 11.572], [8.729, 5.25, 10.81], [2.922, 5.104, 12.294], [3.541, 6.37, 6.935], [8.438, 3.956, 7.266], [7.845, 10.475, 9.844], [2.795, 9.296, 5.613], [6.598, 3.408, 10.643], [5.598, 9.187, 6.193], [1.01, 10.802, 12.501], [0.24, 7.899, 5.746], [1.025, 9.527, 11.45], [6.382, 3.329, 21.063], [-0.004, 8.936, 18.358], [1.084, 7.01, 18.801], [7.26, 6.925, 17.254], [6.381, 10.33, 21.063], [2.543, 1.575, 21.56], [0.131, 4.603, 14.898], [-0.122, 6.824, 22.655], [6.426, 1.577, 23.02], [8.91, 6.826, 21.261], [8.909, 3.326, 21.263], [3.791, 1.703, 17.964], [1.173, 5.075, 23.031], [-0.122, 3.324, 22.656], [-0.653, 3.49, 17.861], [2.38, 1.545, 19.474], [7.667, 1.717, 19.375], [6.425, 5.077, 23.018], [5.132, 3.324, 22.65], [2.32, 8.598, 19.457], [7.795, 5.075, 21.548], [6.385, 3.299, 18.95], [0.921, 3.178, 18.951], [6.322, 10.292, 18.885], [-1.268, 1.575, 23.076], [7.382, 5.011, 19.397], [8.431, 10.116, 12.508], [3.986, 1.574, 23.081], [4.885, 3.344, 17.497], [4.634, 6.024, 15.943], [-0.122, 10.324, 22.656], [-1.269, 5.076, 23.077], [1.132, 6.828, 21.074], [7.317, 2.83, 17.018], [5.853, 2.088, 15.746], [9.498, 1.06, 15.746], [8.926, 1.619, 17.566], [8.908, 10.324, 21.264], [2.301, 10.685, 17.157], [2.308, 3.199, 17.546], [3.656, 10.325, 21.268], [5.132, 6.824, 22.649], [1.173, 1.578, 23.032], [3.985, 8.574, 23.081], [3.364, 5.047, 17.467], [7.796, 1.575, 21.548], [1.279, 1.99, 14.752], [1.13, 3.329, 21.072], [6.383, 6.829, 21.063], [6.252, 6.846, 18.952], [2.364, 6.801, 17.309], [1.173, 8.577, 23.03], [2.545, 8.574, 21.558], [7.658, 8.5, 19.423], [8.714, 8.3, 17.498], [3.985, 5.074, 23.081], [6.424, 8.576, 23.017], [3.839, 1.765, 15.704], [1.262, 10.262, 18.984], [8.528, 10.355, 14.539], [-1.269, 8.574, 23.078], [3.656, 3.325, 21.268], [4.74, 5.546, 18.792], [5.132, 10.324, 22.65], [7.796, 8.575, 21.547], [-0.579, 6.606, 17.826], [5.127, 1.593, 19.424], [5.219, 8.609, 18.589], [3.657, 6.824, 21.266], [2.543, 5.074, 21.559], [1.13, 10.331, 21.074], [1.898, 5.085, 19.262], [2.35, 0.917, 15.532], [6.802, 0.735, 14.724], [2.984, 4.365, 15.334], [8.813, 5.043, 16.338], [4.02, 8.442, 16.51], [-0.064, 1.277, 18.865], [8.746, 8.696, 15.52], [7.917, 10.286, 17.624], [5.304, 0.467, 17.194], [1.497, 3.739, 14.487]]}, "run_times": ["melt and quench of 2 cells with the learned potential PET-MAD, 64 runs (154 atoms): 1,842 to 5,367 s each on 4 vCPUs (AMD EPYC, Intel Xeon).", "r²SCAN relaxation, 128 runs (154 atoms): 109 to 813 s each on 16 vCPUs (AMD EPYC, Intel Xeon).", "HSE06 single point, 4 runs (154 atoms): 447 to 645 s each on 16 vCPUs (AMD EPYC)."]}